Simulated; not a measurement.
{"title": "A matched pair for the selective deposition of HfO₂: Hf(OtBu)₄, with EtOH as the inhibitor, on W(110) and on Si₃N₄", "precursor": "Hf(OtBu)₄ [tetrakis(tert-butoxo)hafnium]", "inhibitor": "EtOH [ethanol]", "co-reactant": "H₂O [water]", "series": ["Selective deposition: each precursor, after EtOH [ethanol], on two surfaces. The first is bare W(110), and the second is amorphous Si₃N₄ with 4.3 NH₂ and 4.3 NH per nm²", "Selective deposition: Hf(OtBu)₄ [tetrakis(tert-butoxo)hafnium], after each inhibitor, on two surfaces. The first is bare W(110), and the second is amorphous Si₃N₄ with 4.3 NH₂ and 4.3 NH per nm²"], "method": "Plane-wave PAW DFT, on periodic slabs. Learned potentials quenched any glass and proposed the poses and paths, and r²SCAN+rVV10 refined the lowest, so it gives the structures, bond lengths and charges. The other functionals' energies are single points on those structures, with hybrids only where the slab has a gap. A lower pose or path may exist, and only a few sorts of first reaction were searched. On a layer those were up to three sorts at what is left of the surface, and one attack on the inhibitor.", "known_errors": "Such calculations failed our test of whether they predict a measured selectivity. A kinetic rule, which we fixed beforehand, turned their energies into a call of growth on one surface, on the other, or with no selectivity. It was right for 22 of 50 published cases (44%), where always saying “no selectivity” is right for 25. Of the 25 selective cases it got 6 and had 3 backwards, and it called 9 of the other 25 selective. Where all the functionals agreed it was right for 19 of 38. On 24 further cases it got 11, as does that same guess. This tests the slabs, the energies and that rule together, and says nothing of any one energy's accuracy. The simpler comparisons of rates that are given here weren't tested themselves, and neither they nor the methods' agreement should be read as a forecast of whether or where a film grows. Each surface is one small, ideal patch, which is taken to stay as it is. A rate is that of the most reactive site that was found, however scarce, so a face with few such sites can seem as reactive as one with many. Steps, grain boundaries, dirt, later reactions, the precursor's decomposition in the gas and the growth of nuclei are left out, so a ratio of first steps' rates isn't a film's selectivity. This method's transition states missed our check against measurements: r²SCAN+rVV10 put 18 of 19, mostly of small molecules on silicon and metals, lower against the gas than experiments do, and was off by 0.38 eV on average (76% of their mean size, or 3.7 decades in a rate at 250 °C), and rev-vdW-DF2 by 0.30 eV (59%). A second check judged r²SCAN+rVV10's mean errors by pass marks that we fixed beforehand. Its measurements are mostly of small molecules, and its desorptions mostly of weakly bound ones, near 200 K. The 55 free-energy barriers to desorption from metals were 22% off, mostly too high, which passes, but is no better than guessing one value for all (rev-vdW-DF2 was 30% off, mostly too low, and misses). Without Au and Ag r²SCAN+rVV10's error is 32%, which would miss. The 31 on bare oxides and graphite were 18% off, which passes (rev-vdW-DF2 was 29% off, and misses). The 20 prefactors of desorption were 1.5 decades off, mostly too high, which only just passes, but is no better than guessing one value for all. The 16 free-energy barriers to a first reaction on metals were 26% off, mostly too low, which misses (rev-vdW-DF2 was 26% off, mostly too low, and misses). The 14 free-energy barriers to a layer's decomposition on metals were 51% off, mostly too high, which misses, and is no better than guessing one value for all (rev-vdW-DF2 was 50% off, and misses). The worst was four times too high, in a perfect layer that left its fragments no free site, and 3 more layers gave no value. The 10 chances that a precursor reacts at a collision were 4.2 decades off, too high in 8, which misses, and is no better than guessing one value for all (rev-vdW-DF2 was 4.0 decades off, too high in 8, and misses). About half of those references are our estimates from the dose that saturates a face, whereas the calculation is for its best site. The 12 chances that H₂ or CH₄ reacts at a collision with a metal were 1.6 decades off, too high in 12, which passes (rev-vdW-DF2 was 1.0 decades off, too high in 10, and passes). The 43 full layers' densities were 27% off, which misses. On metals the outcome was right for 42 of 43 molecules that react on heating, and 18 of 27 that leave whole, which misses. Another 5 of its slowest cases hadn't ended. No rate was checked for a precursor of Mo, Ru or Hf, on a native oxide, or for any precursor on a layer. The Si₃N₄ slab isn't in its lowest form. The values here count from the slab as it was prepared, unless they say otherwise.", "definitions": "Energies are electronic ones, in eV, with no zero-point term. A binding energy, a top and a reaction energy count from the surface and the molecule apart, and are negative where they lie lower. A reaction's top is its highest saddle, or what stands in for one, and its products may lie higher still. Its barrier is that top above the whole molecule's bound state, as it's given. No barrier was searched between that state and the gas or a path's start, so the desorption barrier is taken as the binding's size. A reaction's values are those of the site where its path was followed, and its product may lie lower at another. A table of the fastest reaction's rates takes each method's own fastest at each temperature. But on a layer each reaction's way in from the gas was followed too, and gives the top where it's the harder step. A layer's loss counts from the intact layer, with any co-reactant apart. It's that of one of the better-held molecules, so a weaker one may go sooner, and the last ones later. A method that has no value for it is given r²SCAN+rVV10's in the fates. Those and the uptakes are a freshly dosed layer's, before any co-reactant. A star marks what is bound to the surface, and ·H a molecule or ligand that has taken up a hydrogen.", "rates": {"about": "Rates are by transition-state theory, from each named method's energies on r²SCAN+rVV10's structures, with a value for each temperature. The spread is the range of the methods' logarithms. rev-vdW-DF2 and optB88-vdW are close kin, so their agreement shows little. Gases are ideal, with their translation, rigid rotation, symmetry number and spin. Calculated vibrations are r²SCAN+rVV10's harmonic ones, of the whole molecule and of the surface's light atoms that it engages. A small imaginary one counts as real, and any under 50 cm⁻¹ is raised to that. Estimated vibrations come from a rule of ours, which turns a gas's rigid motions into soft vibrations and is fitted to calculated ones, so their prefactors are only typical ones. On 919 calculated states, most of them outside that fit, it misses the free energy's thermal part by 12% on average (about 13-fold in a rate at 280 °C), and by far more with bulky ligands, so it's shifted to match a like calculated state where there is one. For a bulky precursor that is bonded or reacting on an insulator's layer, that shift instead comes from fits of ours to how tightly its structure is held, made on about 4,000 calculated states. With each face left out in turn, they miss those states' thermal part by 5% on average (about threefold in a rate at 250 °C). They're less sure in the most crowded states, and at a top that is no saddle. On a conductor's layer the same fits are used, and are less sure, since they were made on insulators. They're corrected there by half of their mean miss on the clean face, for that precursor or else for others. Every site is taken to cover 0.2 nm², to match the calculated one, to ignore its neighbours and to trap each molecule that strikes it while it's empty. Desorption follows from that by detailed balance. “At once” marks a constant over kT/h, about 10¹³ s⁻¹, where this theory fails and no spread is given. A reaction's rate is how fast an unreacted site is converted for good, if that were its only reaction. A product can fall back until its by-product leaves, or until a further step uses it up, which is assumed to take a second. Only the time that a site spends unreacted is counted, so a rate can exceed that step's. A layer's group that leaves as a molecule counts as lost only once it's in the gas. An H atom that splits off an arriving molecule on a metal is assumed not to return. The rate includes the wait for a molecule, so it can't exceed the collisions, and methods that all reach that limit may still differ on the barrier. Tunnelling, other conformers and a weakly bound molecule's free gliding are left out, so the spread isn't the whole error. These are single steps on an ideal face, and not rates of growth.", "celsius": [150, 250, 350], "pressures_Pa": {"precursor": 10, "inhibitor": 100, "co-reactant": 100}}, "surfaces": {"W(110)": {"is": "bare W(110)", "work_function_eV": {"r²SCAN+rVV10": 4.99}}, "Si₃N₄": {"is": "amorphous Si₃N₄ with 4.3 NH₂ and 4.3 NH per nm²", "note": "This is one patch of 1.2 nm² of one glass, whose sites differ from each other and from other patches'. Its top has tetrahedra that share an edge, which may be unusually reactive.", "slab's_band_edges_from_the_vacuum_eV": {"r²SCAN+rVV10": {"highest_filled": -4.53, "lowest_empty": -0.76}, "HSE06-D3(BJ)": {"highest_filled": -5.15, "lowest_empty": -0.75}}}}, "precursor_on_the_clean_surfaces": {"W(110)": {"cell": "1.48 nm², 84 atoms before the gas, 3×3 k-points and 540 eV", "whole_molecule": {"held_by": "4 bonds between its Hf and the face's W and 3 bonds between its O and the face's W", "shortest_distances_Å": {"its Hf to the face's W": 2.77, "its O to the face's W": 2.11}, "its_most_stretched_bond": "Hf–O, by 15%", "bader_charge_of_the_bound_molecule_e": -0.73, "binding_energy_eV": {"r²SCAN+rVV10": -3.39, "rev-vdW-DF2": -2.69, "optB88-vdW": -2.88, "spread": "0.70 eV (21%)"}, "vibrations": "calculated", "desorption": {"log10_prefactor_per_second_at_250_C": 24.3, "log10_rate_constant_per_second": {"r²SCAN+rVV10": [-16.8, -8.9, -3.6], "rev-vdW-DF2": [-8.4, -2.1, 2.1], "optB88-vdW": [-10.8, -4.0, 0.5], "spread": [8.4, 6.8, 5.7]}}}, "fastest_reaction_by_r²SCAN+rVV10_at_250_C": {"equation": "Hf(OtBu)₄ → C₁₆H₃₅HfO₄* + H*, by C–H scission", "sort": "scission of one of its C–H bonds", "lengths_at_its_top_Å": {"C–H, parting": 1.47}, "bader_charge_of_the_gas's_atoms_at_its_end_e": -1.64, "barrier_eV": {"r²SCAN+rVV10": 0.48, "rev-vdW-DF2": 0.46, "optB88-vdW": 0.53, "spread": "0.07 eV (15%)"}, "top_eV": {"r²SCAN+rVV10": -2.91, "rev-vdW-DF2": -2.23, "optB88-vdW": -2.36, "spread": "0.68 eV (23%)"}, "reaction_energy_eV": {"r²SCAN+rVV10": -4.15, "rev-vdW-DF2": -3.29, "optB88-vdW": -3.38, "spread": "0.86 eV (21%)"}, "vibrations": "calculated", "log10_prefactor_per_second_at_250_C": 13.2}, "log10_rate_of_the_fastest_reaction_per_site_per_second": {"r²SCAN+rVV10": [4.1, 4.0, 4.0], "rev-vdW-DF2": [4.1, 4.0, 4.0], "optB88-vdW": [4.1, 4.0, 4.0], "spread": [0.0, 0.0, 0.0]}, "other_reactions": [{"equation": "Hf(OtBu)₄ → Hf(OtBu)₃* + OtBu*", "doubts": ["Some of these results are doubtful; see the notes after them."], "r²SCAN+rVV10": {"reaction_energy_eV": -3.65}, "notes_on_the_results": {"doubts": ["At 250 °C its product mostly falls back.", "On its path the molecule comes near its periodic image, so the values include that contact.", "Its reaction energy is that of a lower form of the product, to which no way was calculated."]}}]}, "Si₃N₄": {"cell": "2.33 nm², 210 atoms before the gas, 1×1 k-points and 540 eV", "whole_molecule": {"held_by": "2 bonds between its Hf and the face's N and 1 hydrogen bond between its O and the face's H", "shortest_distances_Å": {"its Hf to the face's N": 2.39, "its O to the face's H": 1.94}, "its_most_stretched_bond": "Hf–O, by 8%", "bader_charge_of_the_bound_molecule_e": -0.11, "binding_energy_eV": {"r²SCAN+rVV10": -1.5, "rev-vdW-DF2": -1.13, "optB88-vdW": -1.64, "HSE06-D3(BJ)": -1.54, "ωB97M-V": -1.7, "spread": "0.57 eV (38%)"}, "vibrations": "calculated", "desorption": {"log10_prefactor_per_second_at_250_C": 24.1, "log10_rate_constant_per_second": {"r²SCAN+rVV10": [7.4, 10.6, 12.7], "rev-vdW-DF2": [11.8, "at once", "at once"], "optB88-vdW": [5.6, 9.2, 11.6], "HSE06-D3(BJ)": [6.9, 10.2, 12.4], "ωB97M-V": [5.0, 8.6, 11.1], "spread": [6.8, null, null]}}}, "fastest_reaction_by_r²SCAN+rVV10_at_250_C": {"equation": "N–H* + Hf(OtBu)₄ → N–Hf(OtBu)₃* + tBuOH", "sort": "exchange of its OtBu with the face's N–H", "lengths_at_its_top_Å": {"N–H, parting": 1.28, "H–O, forming": 1.25, "Hf–N, forming": 2.27}, "barrier_eV": {"r²SCAN+rVV10": 0.52, "rev-vdW-DF2": 0.48, "optB88-vdW": 0.52, "HSE06-D3(BJ)": 0.53, "ωB97M-V": 0.63, "spread": "0.15 eV (29%)"}, "top_eV": {"r²SCAN+rVV10": -0.98, "rev-vdW-DF2": -0.64, "optB88-vdW": -1.12, "HSE06-D3(BJ)": -1.01, "ωB97M-V": -1.07, "spread": "0.48 eV (49%)"}, "reaction_energy_with_the_by_product_in_the_gas_eV": {"r²SCAN+rVV10": -0.61, "rev-vdW-DF2": -0.39, "optB88-vdW": -0.69, "HSE06-D3(BJ)": -0.77, "ωB97M-V": -0.72, "spread": "0.38 eV (62%)"}, "desorption_barrier_of_the_by_product_eV": {"r²SCAN+rVV10": 0.7, "rev-vdW-DF2": 0.57, "optB88-vdW": 0.77, "HSE06-D3(BJ)": 0.62, "ωB97M-V": 0.8, "spread": "0.23 eV (33%)"}, "vibrations": "calculated", "log10_prefactor_per_second_at_250_C": 13.2}, "log10_rate_of_the_fastest_reaction_per_site_per_second": {"r²SCAN+rVV10": [4.0, 2.7, 1.1], "rev-vdW-DF2": [1.0, -0.6, -1.6], "optB88-vdW": [4.1, 3.7, 2.2], "HSE06-D3(BJ)": [4.1, 3.0, 1.4], "ωB97M-V": [4.1, 3.5, 1.9], "spread": [3.1, 4.3, 3.8]}}}, "inhibitor_on_the_clean_surfaces": {"W(110)": {"cell": "1.13 nm², 64 atoms before the gas, 3×3 k-points and 540 eV", "whole_molecule": {"held_by": "1 bond between its O and the face's W", "shortest_distances_Å": {"its O to the face's W": 2.19}, "bader_charge_of_the_bound_molecule_e": 0.0, "binding_energy_eV": {"r²SCAN+rVV10": -1.14, "rev-vdW-DF2": -0.96, "optB88-vdW": -1.0, "spread": "0.18 eV (16%)"}, "vibrations": "calculated", "desorption": {"log10_prefactor_per_second_at_250_C": 16.3, "log10_rate_constant_per_second": {"r²SCAN+rVV10": [4.0, 6.3, 7.9], "rev-vdW-DF2": [6.1, 8.0, 9.4], "optB88-vdW": [5.6, 7.7, 9.1], "spread": [2.1, 1.7, 1.5]}}}, "fastest_reaction_by_r²SCAN+rVV10_at_250_C": {"equation": "EtOH → OEt* + H*, by O–H scission", "sort": "scission of its O–H bond", "lengths_at_its_top_Å": {"O–H, parting": 1.18}, "bader_charge_of_the_gas's_atoms_at_its_end_e": -1.14, "barrier_eV": {"r²SCAN+rVV10": 0.31, "rev-vdW-DF2": 0.32, "optB88-vdW": 0.37, "spread": "0.06 eV (19%)"}, "top_eV": {"r²SCAN+rVV10": -0.83, "rev-vdW-DF2": -0.65, "optB88-vdW": -0.63, "spread": "0.20 eV (24%)"}, "vibrations": "calculated", "log10_prefactor_per_second_at_250_C": 12.6}, "log10_rate_of_the_fastest_reaction_per_site_per_second": {"r²SCAN+rVV10": [5.6, 5.5, 5.5], "rev-vdW-DF2": [5.6, 5.5, 5.5], "optB88-vdW": [5.6, 5.5, 5.5], "spread": [0.0, 0.0, 0.0]}, "other_reactions": [{"equation": "EtOH → C₂H₅O* + H*, by C–H scission", "doubts": ["Some of these results are doubtful; see the notes after them."], "notes_on_the_results": {"doubts": ["Its reaction energy is that of a lower form of the product, to which no way was calculated."]}}]}, "Si₃N₄": {"cell": "1.16 nm², 105 atoms before the gas, 1×1 k-points and 540 eV", "whole_molecule": {"held_by": "1 hydrogen bond between its H and the face's N and 2 hydrogen bonds between its O and the face's H", "shortest_distances_Å": {"its H to the face's N": 1.91, "its O to the face's H": 2.01}, "bader_charge_of_the_bound_molecule_e": -0.04, "binding_energy_eV": {"r²SCAN+rVV10": -0.88, "rev-vdW-DF2": -0.81, "optB88-vdW": -0.9, "HSE06-D3(BJ)": -0.88, "ωB97M-V": -0.84, "spread": "0.09 eV (10%)"}, "vibrations": "calculated", "desorption": {"log10_prefactor_per_second_at_250_C": 16.6, "log10_rate_constant_per_second": {"r²SCAN+rVV10": [7.3, 9.1, 10.3], "rev-vdW-DF2": [8.1, 9.7, 10.8], "optB88-vdW": [7.1, 8.9, 10.1], "HSE06-D3(BJ)": [7.4, 9.1, 10.3], "ωB97M-V": [7.8, 9.5, 10.6], "spread": [1.0, 0.8, 0.7]}}}, "fastest_reaction_by_r²SCAN+rVV10_at_250_C": {"equation": "EtOH → OEt* + H*, by O–H scission, opening one of the face's Si–N bonds", "doubts": ["Some of these results are doubtful; see the notes after them."], "sort": "scission of its O–H bond", "lengths_at_its_top_Å": {"O–H, parting": 1.87, "N–Si, parting": 1.9, "H–N, forming": 1.02, "O–Si, forming": 2.41}, "bader_charge_of_the_gas's_atoms_at_its_end_e": -0.49, "barrier_eV": {"r²SCAN+rVV10": 1.29, "rev-vdW-DF2": 1.23, "optB88-vdW": 1.26, "HSE06-D3(BJ)": 1.37, "ωB97M-V": 1.35, "spread": "0.14 eV (11%)"}, "top_eV": {"r²SCAN+rVV10": 0.41, "rev-vdW-DF2": 0.42, "optB88-vdW": 0.36, "HSE06-D3(BJ)": 0.49, "ωB97M-V": 0.51, "spread": "0.15 eV (37%)"}, "vibrations": "calculated", "log10_prefactor_per_second_at_250_C": 11.8, "notes_on_the_results": {"doubts": ["Its reaction energy is that of a lower form of the product, to which no way was calculated."]}}, "log10_rate_of_the_fastest_reaction_per_site_per_second": {"r²SCAN+rVV10": [-4.8, -3.8, -3.2], "rev-vdW-DF2": [-4.9, -3.9, -3.7], "optB88-vdW": [-4.2, -3.3, -2.9], "HSE06-D3(BJ)": [-5.8, -4.6, -3.9], "ωB97M-V": [-6.0, -4.8, -3.9], "spread": [1.8, 1.5, 1.0]}, "other_reactions": [{"equation": "NH₂* + EtOH → OEt* + NH₃", "r²SCAN+rVV10": {"reaction_energy_with_the_by_product_in_the_gas_eV": -0.73}}]}}, "inhibitor_layers": {"W(110)": {"form": "a layer of C₂H₅O from EtOH, held by O–W bonds (EtOH → C₂H₅O* + ½ H₂)", "molecules_in_the_cell": 10, "molecules_per_nm2": 6.7, "height_Å": 4.8, "bonds_to_the_face": {"O–W": {"for_each_molecule": 2.0, "mean_Å": 2.15}}, "share_of_the_face_hidden_from_above": 0.98, "widest_opening_from_above_Å": 0.6, "widest_opening_with_one_missing_Å": 1.3, "energy_of_adding_the_first_eV": {"r²SCAN+rVV10": -1.84, "rev-vdW-DF2": -1.68, "optB88-vdW": -1.75, "spread": "0.16 eV (9%)"}, "loss_by_heat": {"equation": "C₂H₅O* → C₂H₅* + O*", "doubts": ["Some of these results are doubtful; see the notes after them."], "top_eV": {"r²SCAN+rVV10": 0.79, "rev-vdW-DF2": 0.81, "optB88-vdW": 0.82, "spread": "0.03 eV (4%)"}, "reaction_energy_eV": {"r²SCAN+rVV10": -1.39, "rev-vdW-DF2": -1.13, "optB88-vdW": -1.13, "spread": "0.26 eV (19%)"}, "vibrations": "calculated and estimated", "log10_rate_of_crossing_its_top_per_molecule_per_second": {"r²SCAN+rVV10": [4.7, 6.3, 7.5], "rev-vdW-DF2": [4.4, 6.1, 7.3], "optB88-vdW": [4.2, 6.0, 7.2], "spread": [0.5, 0.3, 0.3]}, "notes_on_the_results": {"doubts": ["In C₂H₅O* → C₂H₅* + O* nothing was followed to the gas. Its products lie where the path ended, which may be far above their lowest places. So the molecule may decompose nearly as fast as it crosses that top.", "A path with a saddle 0.19 eV lower was passed over, for its poorer product or its other stages.", "The layer is crowded, in that its weakest molecule gains 1.1 eV less than a lone one in r²SCAN+rVV10. Any one molecule's loss can relieve that, so a fast loss may only thin the layer."]}}, "loss_by_H₂O": {"equation": "C₂H₅O* + H₂O → EtOH + OH*", "doubts": ["Some of these results are doubtful; see the notes after them."], "top_eV": {"r²SCAN+rVV10": -0.53, "rev-vdW-DF2": -0.34, "optB88-vdW": -0.36, "spread": "0.19 eV (36%)"}, "reaction_energy_with_the_by_product_in_the_gas_eV": {"r²SCAN+rVV10": -0.55, "rev-vdW-DF2": -0.47, "optB88-vdW": -0.39, "spread": "0.16 eV (29%)"}, "vibrations": "calculated", "log10_rate_per_molecule_per_second": {"r²SCAN+rVV10": [5.8, 5.6, 5.3], "rev-vdW-DF2": [5.2, 4.6, 4.0], "optB88-vdW": [5.4, 4.7, 4.2], "spread": [0.6, 1.0, 1.3]}, "notes_on_the_results": {"doubts": ["This is of H₂O's binding. The face has rearranged under the bound molecule, in that 1 of its W–O bonds parted. The binding includes that, and no barrier to it was searched for.", "The layer is crowded, in that its weakest molecule gains 1.1 eV less than a lone one in r²SCAN+rVV10. Any one molecule's loss can relieve that, so a fast loss may only thin the layer."]}}}, "Si₃N₄": {"form": "a layer of C₂H₅O and H from EtOH, held by O–Si bonds, in which each molecule has opened one of the face's own bonds (EtOH → C₂H₅O* + H*)", "doubts": ["Some of these results are doubtful; see the notes after them."], "molecules_in_the_cell": 2, "molecules_per_nm2": 1.7, "height_Å": 3.8, "bonds_to_the_face": {"O–Si": {"for_each_molecule": 1.0, "mean_Å": 1.65}}, "share_of_the_face_hidden_from_above": 0.34, "widest_opening_from_above_Å": 6.7, "widest_opening_with_one_missing_Å": 8.9, "face's_protons_left_in_the_cell": {"N–H": 17}, "energy_of_adding_the_first_eV": {"r²SCAN+rVV10": -1.98, "rev-vdW-DF2": -1.71, "optB88-vdW": -1.88, "HSE06-D3(BJ)": -1.9, "ωB97M-V": -1.98, "spread": "0.27 eV (14%)"}, "notes_on_the_results": {"doubts": ["By r²SCAN+rVV10 this form wouldn't be taken up in 100 s at 100 Pa and then stay for a second, between 100 and 300 °C, so the layer may not form.", "The layer that we call full hides 34% of the face, not counting the face's own groups, and has an opening 6.7 Å wide. One more molecule can be added, and only our criterion on its energy stops the layer there.", "Its first molecule's energy is -1.98 eV in r²SCAN+rVV10, where the separate calculation of its reactions on the clean face gave -1.26, at another site or in another pose or cell."]}}}, "precursor_on_a_full_layer": {"W(110)": {"note": "These take the layer as given, though r²SCAN+rVV10 doesn't show it to stay at 150 or 250 or 350 °C.", "cell": "1.48 nm², with 164 atoms in the slab and its layer, 2×2 k-points and a cutoff of 540 eV", "whole_molecule": {"held_by": "no bond or hydrogen bond, going by distances", "shortest_distances_Å": {"its H to an inhibitor's H": 2.2}, "height_of_its_Hf_above_the_undisturbed_layer's_highest_heavy_atom_Å": 3.8, "bader_charge_of_the_bound_molecule_e": 0.0, "binding_energy_eV": {"r²SCAN+rVV10": -0.79, "rev-vdW-DF2": -0.69, "optB88-vdW": -1.11, "spread": "0.42 eV (53%)"}, "vibrations": "estimated", "desorption": {"log10_rate_constant_per_second": {"r²SCAN+rVV10": [12.8, "at once", "at once"], "rev-vdW-DF2": ["at once", "at once", "at once"], "optB88-vdW": [9.0, 11.2, 12.8]}}}, "fastest_reaction_by_r²SCAN+rVV10_at_250_C": {"equation": "Hf(OtBu)₄ → C₁₆H₃₅HfO₄* + H*, by C–H scission", "doubts": ["Some of these results are doubtful; see the notes after them."], "sort": "scission of one of its C–H bonds", "lengths_at_its_top_Å": {"C–H, parting": 1.89}, "barrier_eV": {"r²SCAN+rVV10": 2.65, "rev-vdW-DF2": 2.9, "optB88-vdW": 2.85, "spread": "0.25 eV (9%)"}, "top_eV": {"r²SCAN+rVV10": 1.87, "rev-vdW-DF2": 2.21, "optB88-vdW": 1.74, "spread": "0.47 eV (25%)"}, "reaction_energy_eV": {"r²SCAN+rVV10": 1.0, "rev-vdW-DF2": 1.32, "optB88-vdW": 0.89, "spread": "0.43 eV (43%)"}, "vibrations": "estimated", "log10_prefactor_per_second_at_250_C": 10.8, "notes_on_the_results": {"doubts": ["By r²SCAN+rVV10 at 250 °C its H could return within a second, so its rate holds only if that H is carried off.", "Its saddle wasn't followed down to the reactants and the products.", "Its product has a HfC₁₆H₃₅O₄ with no bond to the face or the layer. Whether that would stay wasn't calculated."]}}, "log10_rate_of_the_fastest_reaction_per_site_per_second": {"r²SCAN+rVV10": [-27.0, -23.0, -20.3], "rev-vdW-DF2": [-31.0, -26.3, -23.0], "optB88-vdW": [-25.4, -21.8, -19.3], "spread": [5.6, 4.5, 3.7]}}, "Si₃N₄": "It wasn't calculated, since this layer isn't shown to stay at any of these temperatures, by any of the methods."}, "precursor_on_a_layer_with_one_molecule_missing": {"W(110)": {"note": "These take the layer as given, though r²SCAN+rVV10 doesn't show it to stay at 150 or 250 or 350 °C.", "cell": "1.48 nm², with 156 atoms in the slab and its layer, 2×2 k-points and a cutoff of 540 eV", "whole_molecule": {"held_by": "no bond or hydrogen bond, going by distances", "shortest_distances_Å": {"its Hf to an inhibitor's H": 3.48}, "height_of_its_Hf_above_the_undisturbed_layer's_highest_heavy_atom_Å": 4.0, "bader_charge_of_the_bound_molecule_e": 0.01, "binding_energy_eV": {"r²SCAN+rVV10": -0.94, "rev-vdW-DF2": -0.79, "optB88-vdW": -1.2, "spread": "0.41 eV (44%)"}, "vibrations": "estimated", "desorption": {"log10_prefactor_per_second_at_250_C": 20.8, "log10_rate_constant_per_second": {"r²SCAN+rVV10": [11.0, 12.9, "at once"], "rev-vdW-DF2": [12.7, "at once", "at once"], "optB88-vdW": [7.9, 10.4, 12.0], "spread": [4.8, null, null]}}}, "fastest_reaction_by_r²SCAN+rVV10_at_250_C": {"equation": "Hf(OtBu)₄ → C₁₆H₃₅HfO₄* + H*, by C–H scission", "doubts": ["Some of these results are doubtful; see the notes after them."], "sort": "scission of one of its C–H bonds", "lengths_at_its_top_Å": {"C–H, parting": 1.57}, "barrier_eV": {"r²SCAN+rVV10": 2.07, "rev-vdW-DF2": 2.3, "optB88-vdW": 2.35, "spread": "0.28 eV (14%)"}, "vibrations": "estimated", "log10_prefactor_per_second_at_250_C": 11.1, "notes_on_the_results": {"doubts": ["By r²SCAN+rVV10 at 250 °C its H could return within a second, so its rate holds only if that H is carried off.", "Its saddle wasn't followed down to the reactants and the products.", "The search met a form of the layer that lies 0.21 eV below the one that it was given, and its energies count from that.", "The search moved inhibitors by up to 1.7 Å across the face, and the energies include that. No barrier to those moves was calculated, so the layer may block more than this shows."]}}, "log10_rate_of_the_fastest_reaction_per_site_per_second": {"r²SCAN+rVV10": [-17.9, -15.6, -14.1], "rev-vdW-DF2": [-22.5, -19.3, -17.2], "optB88-vdW": [-14.2]}, "notes_on_the_results": {"doubts": ["The search met a form of the layer that lies 0.21 eV below the one that it was given, and its energies count from that."]}}, "Si₃N₄": "It wasn't calculated, since this layer isn't shown to stay at any of these temperatures, by any of the methods."}, "comparison": {"about": "These are calculated steps on ideal slabs, and no forecast of whether or where a film grows, even where the methods agree. A rule that we built on such steps called 22 of 50 published cases of selective deposition rightly (44%), where always saying “no selectivity” gets 25. What follows comes from the same states as the rates above. The precursor's uptake is how often an empty site gains it for at least a second. Where the bound molecule stays that long, every collision is assumed to count, less any that a calculated saddle before that state turns back. Otherwise it's the collisions times the chance of its likeliest reaction that leaves its central atom there. It has a range where a product can fall back or carry that atom off, or where the whole molecule, if it ignored its neighbours, would fill most sites but leaves within a second, as the further step that uses that state up takes a second or no time. Where r²SCAN+rVV10 has a by-product leave within that second, its calculated exit is the further step, and gives no range. By our own criterion the inhibitor stays where a lone molecule takes the layer's form within 100 s at 100 Pa, and then can't return to the gas within a second. A form that loses an H to a metal, or an acidic one to a bare metallic nitride's N or a metal's adsorbed O (whose hop to the metal is assumed), stays instead unless it's over 0.2 eV uphill in free energy, with that H adsorbed or gone as H₂ at 0.1 Pa, and always where we lack the H's energy. The layer is then taken to be complete, unless heat removes one of its molecules, or takes one over the top of a scission on a metal (other than a β hydrogen's), within a second, which may only thin it, and the precursor then has no rate. Nor has it where a form that wouldn't last crosses such a top, or loses one of two fragments other than H, sooner than it returns to the gas. Otherwise, where no form stays the surface is taken to be clean, though a few molecules may still break there, and where only another form does, whose layer wasn't calculated, the precursor has no rate. A layer is full by our own cut-off on what a further molecule gains, and a missing molecule's site is as it was before the inhibitor came. Further bonds, cross-links and reactions of a molecule's leftover ligands are left out, and only a few sorts of loss were searched. A form that has given off a by-product is assumed not to return, though on a hydroxylated oxide it might, by taking a neighbouring OH's proton.", "the_inhibitor's_fate": {"W(110)": {"r²SCAN+rVV10": ["thins or decomposes", "thins or decomposes", "thins or decomposes"], "rev-vdW-DF2": ["thins or decomposes", "thins or decomposes", "thins or decomposes"], "optB88-vdW": ["thins or decomposes", "thins or decomposes", "thins or decomposes"]}, "Si₃N₄": {"r²SCAN+rVV10": ["doesn't stay by the paths that were found", "doesn't stay by the paths that were found", "doesn't stay by the paths that were found"], "rev-vdW-DF2": ["doesn't stay by the paths that were found", "doesn't stay by the paths that were found", "doesn't stay by the paths that were found"], "optB88-vdW": ["doesn't stay by the paths that were found", "doesn't stay by the paths that were found", "doesn't stay by the paths that were found"], "HSE06-D3(BJ)": ["doesn't stay by the paths that were found", "doesn't stay by the paths that were found", "doesn't stay by the paths that were found"], "ωB97M-V": ["doesn't stay by the paths that were found", "doesn't stay by the paths that were found", "doesn't stay by the paths that were found"]}}, "log10_of_the_precursor's_uptake_on_W(110)_over_that_on_Si₃N₄": {"without the inhibitor": {"r²SCAN+rVV10": [0.0, 1.4, 2.8], "rev-vdW-DF2": [3.1, 4.6, 5.6], "optB88-vdW": [0.0, 0.3, 1.7], "spread": [3.1, 4.3, 3.9]}}, "at_250_C": {"the inhibitor": "By r²SCAN+rVV10, on W(110) the inhibitor thins or decomposes, and on Si₃N₄ it doesn't stay by the paths that were found. On W(110) heat breaks up a better-held molecule of the layer in very roughly 10^-6 s (C₂H₅O* → C₂H₅* + O*, -1.4 eV), though its fragments may rejoin. What that leaves can differ from the calculated gap. On W(110) H₂O removes a better-held molecule of the layer in about 10^-6 s (C₂H₅O* + H₂O → EtOH + OH*, -0.5 eV), which may only thin it, as it's crowded. What that leaves can differ from the calculated gap. On Si₃N₄ the inhibitor would react in about 10^3.8 s, so a longer dose or a slightly lower barrier would leave some of it. ", "without the inhibitor": "By r²SCAN+rVV10, on W(110) the precursor binds by 3.4 eV and stays, and is assumed to be taken up at every collision, which is an upper limit, as any barrier on its way in is left out. On Si₃N₄ the precursor is taken up by reacting (N–H* + Hf(OtBu)₄ → N–Hf(OtBu)₃* + tBuOH), at about 10^3 s⁻¹. Its calculated uptake is at least tenfold faster on W(110) by r²SCAN+rVV10 and rev-vdW-DF2, but within tenfold on the two by optB88-vdW. It's over 1 s⁻¹ on both by r²SCAN+rVV10 and optB88-vdW."}}, "run_times": {"about": "Measured hours of all the calculations that this pair draws on, most of which other records share. A card is a GPU.", "programs": ["dft", "dft", "PET-MAD-S 1.6.0", "simple-dftd3 1.7"], "r²SCAN+rVV10": {"core_hours": 2959.26}, "rev-vdW-DF2": {"core_hours": 212.31}, "optB88-vdW": {"core_hours": 203.2}, "HSE06-D3(BJ)": {"core_hours": 1.68, "card_hours": 0.1}, "ωB97M-V": {"core_hours": 4.04, "card_hours": 0.22}, "searches, and other runs": {"core_hours": 760.64, "card_hours": 0.25}}}